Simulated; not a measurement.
{"formula": "Bi4V2O11", "space_group": "P-1", "property": "point defect", "of": {"defect": "Sn on Bi's site", "site": ["Bi", "2i", 0.2617, 0.085, 0.346]}, "method": {"name": "r²SCAN supercell at one k-point, searched from several starting structures in PBEsol, relaxed in VASP, given its energies by single points in our DFT code, corrected for its size, and set against HSE06's band edges", "program": "VASP 6.6.1 for the supercells' structures, with our DFT code for their energies, our DFT code for the band edges and the permittivity, and pydefect 0.10.1 for the correction", "known_error": "Twenty donors' levels were 0.15 eV from measured ones on average, but the seven deeper than 0.1 eV were 0.4 off and the worst 1.4; formation energies were 0.5 eV off for Schottky and Frenkel pairs, nearly all in halides, and a like calculation of neutral oxygen vacancies was 0.8 eV off. All those tests but the oxygen vacancies' had VASP's energies for the supercells, and not our DFT code's. The cells weren't relaxed again in our DFT code, which would usually change the energies only slightly."}, "notes": ["Only the nearest neighbours are listed, so longer bonds may be left out. In such a compound of Bi and V, HSE06's gap may be too wide as well as too narrow, and the levels' depths err with it. The edges' error also passes into the formation energies of charged states, and of those with a shallow or localised carrier."], "caution": "Some of these results are doubtful; see the notes after them.", "values": {"host_band_gap_eV": 3.3, "stable_charges": [1], "further_charges_may_be_stable": true, "transition_levels": [], "formation_energy_with_fermi_level_at_valence_band_top_eV": {"+1": -0.81}, "formation_energy_with_fermi_level_in_mid_gap_eV": 0.84, "growth_for_these_energies": {"favours_the_defect": "most", "chemical_potentials_from_elements_at_0_K_eV": {"Sn": -2.34, "Bi": -0.7}, "in_equilibrium_with": ["solid BiVO₄ from the Materials Project", "solid Bi₂₄V₂O₄₁ from the Materials Project", "solid Bi₂Sn₂O₇ from OQMD", "solid Bi₆V₃O₁₆ from the Materials Project"]}}, "structure": {"cell": {"a": 5.675, "b": 5.665, "c": 8.167, "alpha": 72.41, "beta": 86.84, "gamma": 85.68}, "sites": [["Bi", "2i", 0.2508, 0.4685, 0.6642], ["Bi", "2i", 0.2617, 0.085, 0.346], ["V", "2i", 0.2283, 0.7528, 0.0264], ["O", "1a", 0, 0, 0], ["O", "2i", 0.0168, 0.7629, 0.4939], ["O", "2i", 0.1142, 0.4876, 0.1516], ["O", "2i", 0.3386, 0.7291, 0.8324], ["O", "2i", 0.4376, 0.8053, 0.1438], ["O", "2i", 0.4877, 0.2574, 0.4879]], "relaxed_in": "r²SCAN", "starting_structure": "a calculated one from the Alexandria database"}, "ground_state": {"method": "r²SCAN", "program": "our DFT code", "energy_above_hull_meV_per_atom": 11, "magnetic_order": "none"}, "notes_on_the_results": {"notes": ["Charges from +1 to −1 were calculated, in a supercell of 68 atoms whose images lie 10.1 Å apart. There, at one mean-value k-point, away from Γ, VASP relaxed ten defect structures with PBEsol, and then, with r²SCAN, the best at each charge that the defect held. A relaxation stops, often at its first step in the second functional, once it is predicted to gain under 4 meV more in the first or 8 meV in the second, and that gain is counted. One that runs out of steps may have up to 50 meV left. The size correction (after Kumagai and Oba) uses a static permittivity of 26 to 53 by axis. Of two sites it is on the one that is lowest at a charge of −1, by 0.02 eV in PBEsol. Its other charges were started only there, and on another site its levels may differ.", "Aligned by the mean electrostatic potential, HSE06's valence-band top lies 0.46 eV below r²SCAN's, and its conduction-band bottom 0.39 eV above r²SCAN's, whose gap is 2.45 eV with the supercell's settings. These values leave out spin–orbit coupling, which narrows the ground state's gap by 0.08 eV. Unless it is said below, a deep level stays put while those edges move, so its depth changes by that edge's shift.", "The formation energies and levels are from single points in our DFT code with r²SCAN, at the same k-point, on the structures that VASP relaxed: the perfect cell's and the defect's at charges of +1, 0 and −1, and also as the trapped electron distorts it. The elements' energies are our DFT code's too, as the chemical potentials are. The structures, the spins and the orbitals that decide which states count are VASP's. So are r²SCAN's own gap and band edges above.", "At a charge of −1, it has 6 O at 2.27 to 2.80 Å, where Bi had 6 O at 2.23 to 2.72 Å. At a charge of +1, it has 6 O at 2.10 to 2.18 Å, where Bi had 6 O at 2.23 to 2.72 Å, and one O atom has moved 0.8 Å towards the defect's site.", "A known phase that wasn't calculated might rule that growth out.", "These further numbers aren't settled. The distortion that traps the electron costs 0.77 eV, so that its light would peak at 1.95 eV.", "At a charge of −1, but for the move of the conduction-band bottom to HSE06's, electrons are bound hardly more deeply than in the perfect crystal, if at all, and may lie on the host. So that charge isn't counted. Whether a charge more negative than +1 is stable isn't known, since that turns on an energy that this method can't give.", "These numbers aren't settled, and are only for information. With the Fermi level at the valence-band top, the formation energy came out at 1.91 eV at a charge of 0 and 4.25 eV at −1. Counted from the valence-band top, the runs put the level (+1/−1) at 2.53 eV.", "O₂ is taken as no richer than at 1000 K and 1 bar, and all else is at 0 K. With the Fermi level less than 0.81 eV above the valence-band top its energy is below zero, so it would form until it had pushed the Fermi level back.", "The remaining notes are on the crystal's structure and ground state.", "Such an estimate is often off by about 10 meV per atom. The estimate rests on a structure that a learned potential relaxed, and DFT didn't.", "Another structure of this formula, one from the Materials Project in space group P2_1/c, lies 5 meV per atom below the crystal.", "Without spin–orbit coupling, a wide gap in r²SCAN of an oxide of Bi is typically within about 10% of the measured edge of absorption."]}, "run_times": {"this_property": ["Our DFT code, r²SCAN single point (17 atoms, 48 k-points): 12 s on 4 vCPUs (AMD EPYC).", "Our DFT code, HSE06 single point with band energies (17 atoms, 48 k-points, bands at 2 k-points): 2.3 min on 16 vCPUs (AMD EPYC).", "Our DFT code, r²SCAN single point with band energies (17 atoms, 80 k-points, bands at 4 k-points): 10 s on 16 vCPUs (AMD EPYC).", "Our DFT code, r²SCAN DFPT Γ-point phonons, permittivity and Born charges with their ground state (17 atoms, 72 k-points, further k-points of its own for the field's response): 67 s on 16 vCPUs (AMD EPYC).", "Our DFT code, r²SCAN DFPT Γ-point phonons with their ground state (17 atoms, 280 k-points): 4.5 min on 16 vCPUs (AMD EPYC).", "pydefect, finite-size charge corrections, 18 runs: 2 to 4 s each on 4 vCPUs (AMD EPYC), summing to 50 s.", "Our DFT code, r²SCAN single point, 5 runs (68 atoms, 1 k-point): from 55 s to 1.8 min (spin-polarised) on 4 vCPUs (Intel Xeon), summing to 7.1 min.", "Our DFT code, r²SCAN single point with band energies (17 atoms, 80 k-points, bands at 14 k-points): 30 s on 4 vCPUs (Intel Xeon).", "Its runs, timed or not, include those on the perfect crystal, and any on an element, but not those behind its hull of competing phases."]}}